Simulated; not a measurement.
{"formula": "Pt4Zn3In", "space_group": "I4/mmm", "property": "optical response and colour of a metal", "method": {"name": "r²SCAN", "program": "dft", "known_error": "In our tests on 21 metals, its reflectance near 633 nm missed the measured one by 4 percentage points in the median, but by 19 to 28 in copper, TiN and AuAl₂, and in an earlier test by 38 in VN."}, "notes": ["The spectrum is that of independent particles, without local fields or spin–orbit coupling. The free electrons' damping isn't calculated, but taken as 0.1 eV. The transitions between bands are smeared by 0.1 eV, and their lifetimes, which would smooth peaks and dips, are left out.", "A reflectance is a flat surface's at normal incidence, and the colour is that of its mirror reflection in daylight. They and ε are means over polarisations. The film is free-standing and has that mean ε, and the sunlight is AM1.5G. The sphere is far smaller than the wavelength, and a value for a range is a mean over photon energy.", "The lowest plasmon is taken as the first energy at which ε₁ rises through zero with an ε₂ under 2, or under 5 if that zero is sharp. The strongest peak of energy loss can lie far higher. Over 8 eV ε₁ often grazes zero, so the plasmon can be many eV wide, and another zero could have counted. Its energy hasn't been tested against measurement."], "values": {"unscreened_plasma_energy_of_free_electrons_eV": 7.13, "least_unscreened_plasma_energy_over_polarisations_eV": 6.3, "polarisation_of_plasmon_and_onset": "along c", "lowest_plasmon_eV": 14.21, "interband_onset_eV": null, "reflectance_percent": {"450 nm": 45, "550 nm": 51, "633 nm": 57, "650 nm": 58}, "permittivity_at_633_nm": {"ε1": -4.6, "ε2": 12}, "interband_ε2": {"0.5 eV": 12, "0.75 eV": 22, "1 eV": 17, "1.25 eV": 18, "1.5 eV": 13, "2 eV": 11, "3 eV": 11, "5 eV": 6.8}, "plasmonic_quality_−ε1/ε2_at_633_nm": 0.39, "colour_CIELAB": {"L*": 77, "a*": 1, "b*": 6, "C*": 7}, "sunlight_absorbed_by_an_opaque_piece_percent": 36, "daylight_through_a_10_nm_film_percent": 35, "width_of_hyperbolic_range_eV": 0.0, "absorption_of_a_small_sphere_in_water_um2_per_um3": {"400 to 700 nm": 20, "700 to 1350 nm": 5.8}, "mean_interband_ε2_from_800_to_2500_nm": 17}, "structure": {"cell": {"a": 4.08, "c": 14.409}, "sites": [["Pt", "8g", 0, 0.5, 0.131], ["Zn", "2a", 0, 0, 0], ["Zn", "4e", 0, 0, 0.2491], ["In", "2b", 0, 0, 0.5]], "relaxed_in": "r²SCAN", "starting_structure": "a calculated one from the Alexandria database"}, "ground_state": {"method": "r²SCAN", "program": "dft", "energy_above_hull_meV_per_atom": 37, "magnetic_order": "none"}, "notes_on_the_results": {"notes": ["The free electrons' plasma energy is 7.13 eV (6.3 across c and 8.5 along c). The plasmon is given for light polarised along c, where the crystal conducts best. That polarisation's ε₁ first rises through zero at 4.72 eV, but with an ε₂ of 5.0 that is too damped to count as a plasmon. The lowest zero that is sharp, or has little loss, is the plasmon at 14.21 eV.", "Up to 8 eV, the mean ε₂ of the transitions between bands has local peaks of 22 at 0.8 eV and 7.9 at 6.0 eV. For light polarised along c, the ε₂ of the transitions between bands is already over 1 at 0.3 eV, the lowest energy that is looked at, so no onset is given. A clear window, in which it stays under 1 just above the plasmon, is looked for only where the plasmon lies under 5 eV.", "At 633 nm, by axis, ε is −0.61 + 13i across c and −13 + 9.0i along c. Depending on the polarisation, it reflects 48% across c and 75% along c, a contrast of 27 points.", "The absorption of a small sphere of it in water has no strong, clear peak between 0.5 and 5 eV, but rises to 51 μm² per μm³ by 5 eV. The sphere's plasmon needs ε₁ near −3.5 and a small ε₂.", "From 2.04 eV to 3.53 eV, ε₁ is negative for one polarisation and positive for another, and that is the widest of several such stretches. But to count as hyperbolic it has to be larger in size than ε₂ in both, and no such range is 0.05 eV wide. Within that stretch it comes nearest at 3.16 eV, where ε is 1.7 + 12i across c and −1.5 + 10i along c."]}, "run_times": {"this_property": ["r²SCAN single point with independent-particle optics (8 atoms, 512 k-points, 119 bands, k·p interpolation between the k-points): 86 s on 4 vCPUs (AMD EPYC)."]}}